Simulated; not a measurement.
{"material": "amorphous SiO₂/largely crystalline HfO₂ with an oxide layer of 50% Ca and 50% U", "family": "dipole layers between amorphous silica and largely crystalline hafnia", "design": {"dopant": "U", "codopant": "Ca", "share": 50}, "added_cations_1e14_per_cm2": {"Ca": 3.63, "U": 3.63}, "method": "Learned potentials made this structure. NEP89 quenched the two films, and PET-MAD relaxed them, and then, with every mass set to 25 u, melted the middle of the stack at 5000 K, held it at 3200 K for 4.5 ps, cooled it to 1400 K in 9 ps and then to 100 K, and relaxed it. r²SCAN at 500 eV (PAW, Γ point, dipole correction) then relaxed it for up to 12 steps, towards 0.12 eV/Å. Atoms tagged 0 stayed where the potentials put them, and those tagged 2 moved as one body. The undoped stacks' and crystalline oxides' values were calculated beforehand in the DFT code, with the same PAW files. A threshold shift is the vacuum step of a blank, which is the same stack with a layer of HfO₂, less this stack's.", "check_against_measurements": "This method missed its check: for six elements, differences between mean shifts were 0.32 V off, where 0.25 was allowed and predicting no change gives 0.44. That supports a large change's direction, and not its size. The other quantities are unchecked. No measured shift was compared for Ca. No measured shift was compared for U.", "limits": "There is no silicon channel, gate metal or fixed charge, and the layer was put at the interface by hand. The potentials have no explicit long-range electrostatics. PET-MAD's energies favour large dipoles more than r²SCAN's do, so it probably exaggerates differences between layers. The slab's free faces can set its gap. The melt's height is fixed by an assumed volume for each oxide, which the added thickness mostly repeats.", "note": "This is one small glass. Its step scatters from glass to glass by 0.6 to 1.2 V, depending on the layer, so only the mean of many is a prediction. A state's shares are as the DFT code divides it among the atoms, and another division would give other shares.", "zero_of_the_shifts": "The blank only adds HfO₂ to HfO₂, which should shift nothing, yet its vacuum step lies 0.26 ± 0.05 V from that of the stack with no layer, for an unknown cause. So the zero of these shifts is unsure by about that much, and those from the blank were mostly more negative than the measured ones.", "threshold_shift_of_all_cells_V": {"mean": -0.321, "standard_error": 0.074, "cells": 124, "mean_from_the_stack_with_no_layer": -0.041}, "r2SCAN": {"vacuum_step_hafnia_less_silica_eV": -1.292, "slab_gap_eV": 0.923, "highest_filled_state_shares": {"O": 0.95, "Si": 0.0, "Hf": 0.05, "U": 0.0, "Ca": 0.0}, "lowest_empty_state_shares": {"O": 0.1, "Si": 0.0, "Hf": 0.0, "U": 0.89, "Ca": 0.0}, "threshold_shift_V": -0.652, "largest_force_left_eV_per_angstrom": 0.086, "dopants": {"Ca": {"effective_coordination_number": 4.79, "oxygen_bond_angstrom": 2.344, "share_of_its_oxygens_on_Si": 0.5, "share_of_its_oxygens_on_Hf": 0.43}, "U": {"effective_coordination_number": 5.03, "oxygen_bond_angstrom": 2.058, "share_of_its_oxygens_on_Si": 0.58, "share_of_its_oxygens_on_Hf": 0.21}}, "Si_O_Si_bridges": 38, "oxygens_on_one_Si": 20, "O_O_bonds": 0}, "structure_from_the_learned_potentials": {"cell_angstrom": [10.5, 10.5, 30.0], "elements": "O O O O O Si Si O Si Si Si Si O O O O O O Si O O O Si O Si Si O Si Si O O O O O O Si O O O O Si O O O O Si Si Si O O O Si Si Si O O O O O O O Si O O O Si O O Si Si O O Hf Hf O Hf Hf O Hf O O O O O Hf O O O O Hf O O Hf Hf Hf Hf Hf O Hf O O Hf Hf O O O O O O O O Hf O O Hf O Hf O O O O O Hf O O Hf O O O O O Hf O O O O Hf O Hf O O O Hf O U U O O Ca O O O O O O O O O O O O U Ca O O Ca U Ca", "tags": "111000101010110100111100010011000101110011101011010100111101110001110000212121122211121111122121111122212111222222222221211111122122211121121222111111111111111111111111", "positions_angstrom": [[7.507, 0.576, 10.246], [1.112, 7.844, 9.84], [10.454, 9.192, 13.037], [3.056, 2.138, 5.514], [9.836, 2.84, 7.807], [6.588, 8.017, 8.764], [6.806, 5.617, 17.678], [6.633, 6.939, 7.56], [2.65, 8.222, 9.534], [5.746, 5.693, 7.072], [6.398, 4.786, 12.953], [9.728, 3.36, 6.253], [9.507, 9.494, 10.586], [7.278, 5.308, 19.222], [7.892, 8.933, 8.609], [2.358, 3.417, 11.212], [4.562, 0.267, 6.682], [6.863, 2.815, 7.747], [4.464, 6.854, 13.988], [0.592, 2.104, 12.597], [7.31, 3.754, 13.778], [6.635, 7.367, 10.242], [1.737, 2.535, 6.348], [1.404, 1.349, 7.424], [3.181, 6.99, 6.927], [0.289, 6.423, 10.159], [0.522, 5.616, 8.756], [4.098, 9.515, 7.548], [9.184, 9.078, 12.123], [2.956, 6.378, 13.759], [2.936, 9.624, 8.7], [5.341, 8.984, 8.437], [10.031, 4.957, 6.378], [2.732, 1.03, 11.126], [1.696, 6.51, 6.526], [1.392, 2.049, 11.23], [3.443, 8.392, 10.933], [5.058, 7.925, 12.916], [3.284, 7.019, 8.562], [5.412, 4.876, 8.433], [2.264, 3.103, 16.841], [0.502, 1.771, 9.916], [5.663, 5.744, 14.003], [1.871, 3.975, 7.116], [1.067, 0.634, 17.9], [6.883, 3.196, 6.152], [7.895, 6.707, 11.066], [7.051, 2.201, 14.192], [3.531, 8.483, 6.426], [6.414, 1.596, 12.701], [0.426, 2.668, 5.392], [4.312, 9.083, 12.089], [5.512, 3.273, 8.547], [0.095, 1.511, 8.38], [9.135, 6.534, 10.061], [8.438, 7.647, 12.264], [0.692, 5.893, 11.608], [5.752, 4.511, 17.008], [6.562, 4.777, 6.023], [5.435, 10.121, 11.471], [8.344, 1.522, 14.753], [8.587, 10.125, 9.419], [9.449, 0.382, 8.282], [4.343, 6.039, 6.347], [8.344, 2.953, 5.545], [6.88, 0.33, 11.736], [5.404, 2.635, 10.012], [5.741, 6.867, 17.711], [0.892, 5.282, 7.218], [4.426, 1.811, 6.305], [4.299, 2.592, 7.728], [5.72, 2.302, 5.457], [7.41, 1.751, 24.178], [0.457, 8.336, 20.482], [2.157, 0.608, 24.597], [0.352, 4.982, 20.068], [3.91, 1.758, 24.177], [0.151, 3.085, 19.46], [9.965, 1.727, 18.274], [2.154, 5.861, 24.605], [0.407, 3.011, 22.599], [9.157, 8.301, 24.546], [5.65, 6.852, 21.086], [4.063, 5.578, 19.257], [3.931, 10.364, 20.385], [5.662, 0.607, 24.6], [3.508, 2.268, 13.514], [5.575, 4.09, 21.07], [2.17, 9.562, 20.99], [7.728, 10.241, 19.746], [2.828, 3.777, 18.21], [0.405, 5.536, 22.79], [3.905, 7.011, 24.175], [1.536, 9.427, 17.085], [9.158, 9.669, 23.068], [6.581, 2.206, 17.262], [7.54, 6.909, 20.653], [8.21, 1.732, 19.843], [7.344, 3.432, 20.382], [9.006, 4.458, 20.987], [9.155, 5.859, 24.608], [0.406, 1.754, 24.178], [5.659, 9.672, 23.072], [5.829, 10.131, 20.92], [5.657, 5.863, 24.604], [0.034, 5.32, 14.912], [0.082, 5.467, 18.109], [3.459, 9.922, 13.191], [7.41, 0.286, 22.78], [5.657, 3.049, 24.552], [9.158, 3.046, 24.56], [2.156, 9.675, 23.069], [2.154, 8.302, 24.541], [0.406, 8.262, 22.588], [7.408, 7.008, 24.177], [0.406, 0.289, 22.782], [9.157, 4.418, 23.085], [7.417, 3.009, 22.599], [5.653, 8.304, 24.547], [6.223, 0.278, 17.874], [3.908, 8.263, 22.589], [5.866, 2.198, 15.341], [9.797, 4.617, 16.542], [2.172, 4.273, 20.939], [9.231, 9.578, 20.932], [3.801, 7.152, 20.5], [5.876, 2.868, 18.951], [7.412, 8.258, 22.59], [3.906, 5.535, 22.792], [2.591, 6.965, 17.251], [3.911, 0.289, 22.784], [5.657, 4.423, 23.082], [2.159, 3.049, 24.552], [8.466, 2.944, 17.279], [8.935, 10.416, 18.187], [7.456, 8.254, 19.242], [0.405, 7.01, 24.174], [7.31, 5.394, 11.78], [3.832, 3.542, 20.093], [9.156, 0.602, 24.598], [9.62, 6.82, 20.413], [7.409, 5.535, 22.791], [2.154, 4.422, 23.081], [3.909, 3.011, 22.595], [3.852, 5.634, 17.097], [5.577, 8.945, 16.834], [7.291, 8.602, 16.276], [0.245, 8.64, 15.885], [9.185, 8.013, 17.458], [0.604, 8.532, 18.564], [8.118, 5.84, 16.782], [3.299, 1.894, 16.514], [5.128, 4.055, 12.22], [3.631, 9.633, 16.75], [3.55, 1.622, 19.797], [0.64, 2.927, 16.692], [1.777, 6.776, 20.51], [4.08, 8.688, 19.264], [2.726, 4.327, 15.82], [5.426, 10.168, 15.074], [4.586, 7.416, 15.529], [3.651, 0.577, 14.947], [10.251, 0.64, 14.139], [8.01, 10.119, 12.625], [1.764, 0.264, 15.19], [1.521, 4.489, 13.207], [4.195, 2.375, 11.658], [0.781, 7.368, 14.05]]}, "structure_after_r2SCAN": {"cell_angstrom": [10.5, 10.5, 30.0], "elements": "O O O O O Si Si O Si Si Si Si O O O O O O Si O O O Si O Si Si O Si Si O O O O O O Si O O O O Si O O O O Si Si Si O O O Si Si Si O O O O O O O Si O O O Si O O Si Si O O Hf Hf O Hf Hf O Hf O O O O O Hf O O O O Hf O O Hf Hf Hf Hf Hf O Hf O O Hf Hf O O O O O O O O Hf O O Hf O Hf O O O O O Hf O O Hf O O O O O Hf O O O O Hf O Hf O O O Hf O U U O O Ca O O O O O O O O O O O O U Ca O O Ca U Ca", "tags": "111000101010110100111100010011000101110011101011010100111101110001110000212121122211121111122121111122212111222222222221211111122122211121121222111111111111111111111111", "positions_angstrom": [[7.54, 0.601, 10.225], [1.121, 7.862, 9.834], [10.444, 9.241, 13.03], [3.056, 2.138, 5.514], [9.836, 2.84, 7.807], [6.588, 8.017, 8.764], [7.042, 5.639, 17.602], [6.633, 6.939, 7.56], [2.659, 8.223, 9.526], [5.746, 5.693, 7.072], [6.437, 4.771, 12.891], [9.728, 3.36, 6.253], [9.499, 9.478, 10.586], [7.506, 5.36, 19.147], [7.892, 8.933, 8.609], [2.427, 3.41, 11.14], [4.562, 0.267, 6.682], [6.863, 2.815, 7.747], [4.567, 6.896, 13.937], [0.656, 2.158, 12.584], [7.363, 3.738, 13.695], [6.65, 7.387, 10.252], [1.737, 2.535, 6.348], [1.404, 1.349, 7.424], [3.181, 6.99, 6.927], [0.306, 6.44, 10.144], [0.522, 5.616, 8.756], [4.098, 9.515, 7.548], [9.173, 9.075, 12.124], [3.056, 6.45, 13.701], [2.936, 9.624, 8.7], [5.341, 8.984, 8.437], [10.031, 4.957, 6.378], [2.738, 1.033, 11.094], [1.696, 6.51, 6.526], [1.414, 2.07, 11.196], [3.47, 8.377, 10.922], [5.159, 7.967, 12.866], [3.284, 7.019, 8.562], [5.412, 4.876, 8.433], [2.466, 3.151, 16.753], [0.491, 1.78, 9.917], [5.737, 5.755, 13.939], [1.871, 3.975, 7.116], [1.263, 0.624, 17.806], [6.883, 3.196, 6.152], [7.919, 6.711, 11.049], [7.131, 2.188, 14.122], [3.531, 8.483, 6.426], [6.439, 1.59, 12.663], [0.426, 2.668, 5.392], [4.358, 9.094, 12.044], [5.512, 3.273, 8.547], [0.095, 1.511, 8.38], [9.156, 6.553, 10.047], [8.476, 7.616, 12.271], [0.726, 5.926, 11.597], [5.994, 4.536, 16.919], [6.562, 4.777, 6.023], [5.431, 10.163, 11.391], [8.427, 1.508, 14.673], [8.598, 10.117, 9.411], [9.449, 0.382, 8.282], [4.343, 6.039, 6.347], [8.344, 2.953, 5.545], [6.892, 0.326, 11.688], [5.416, 2.623, 10.016], [5.983, 6.893, 17.616], [0.892, 5.282, 7.218], [4.426, 1.811, 6.305], [4.299, 2.592, 7.728], [5.72, 2.302, 5.457], [7.639, 1.779, 24.061], [0.661, 8.331, 20.39], [2.386, 0.635, 24.48], [0.587, 5.005, 19.99], [4.139, 1.786, 24.06], [0.426, 3.122, 19.326], [10.189, 1.767, 18.187], [2.383, 5.889, 24.488], [0.636, 3.039, 22.482], [9.386, 8.329, 24.43], [5.847, 6.889, 20.942], [4.251, 5.671, 19.123], [4.152, 10.437, 20.284], [5.891, 0.635, 24.484], [3.555, 2.305, 13.474], [5.809, 4.15, 20.95], [2.424, 9.537, 20.853], [7.939, 10.315, 19.643], [3.073, 3.837, 18.101], [0.634, 5.564, 22.673], [4.134, 7.039, 24.058], [1.732, 9.412, 17.028], [9.387, 9.696, 22.951], [6.809, 2.253, 17.176], [7.742, 7.046, 20.558], [8.456, 1.788, 19.722], [7.59, 3.49, 20.294], [9.266, 4.439, 20.878], [9.384, 5.887, 24.491], [0.636, 1.782, 24.061], [5.888, 9.7, 22.955], [6.05, 10.182, 20.798], [5.886, 5.891, 24.487], [0.219, 5.35, 14.851], [0.349, 5.512, 18.032], [3.528, 9.948, 13.147], [7.639, 0.314, 22.663], [5.886, 3.077, 24.435], [9.387, 3.074, 24.443], [2.386, 9.703, 22.952], [2.383, 8.33, 24.424], [0.635, 8.29, 22.471], [7.637, 7.036, 24.06], [0.635, 0.317, 22.665], [9.386, 4.446, 22.968], [7.646, 3.037, 22.482], [5.882, 8.331, 24.43], [6.404, 0.31, 17.787], [4.137, 8.291, 22.472], [5.961, 2.173, 15.281], [10.023, 4.669, 16.502], [2.418, 4.31, 20.825], [9.426, 9.577, 20.804], [3.998, 7.25, 20.41], [6.113, 2.884, 18.856], [7.641, 8.286, 22.474], [4.135, 5.563, 22.675], [2.793, 7.021, 17.201], [4.14, 0.317, 22.668], [5.886, 4.451, 22.965], [2.388, 3.076, 24.435], [8.694, 2.998, 17.17], [9.101, 10.478, 18.044], [7.624, 8.341, 19.098], [0.634, 7.038, 24.057], [7.337, 5.367, 11.709], [4.079, 3.599, 20.01], [9.385, 0.63, 24.481], [9.81, 6.829, 20.312], [7.638, 5.563, 22.674], [2.383, 4.45, 22.964], [4.138, 3.039, 22.478], [4.057, 5.685, 17.012], [5.748, 8.968, 16.858], [7.427, 8.67, 16.215], [0.452, 8.691, 15.788], [9.356, 8.097, 17.346], [0.76, 8.54, 18.468], [8.352, 5.895, 16.714], [3.489, 1.932, 16.45], [5.14, 4.042, 12.192], [3.813, 9.695, 16.699], [3.768, 1.687, 19.708], [0.852, 2.951, 16.586], [1.993, 6.79, 20.396], [4.339, 8.76, 19.122], [2.933, 4.379, 15.74], [5.573, 10.132, 14.99], [4.722, 7.427, 15.494], [3.86, 0.592, 14.911], [10.404, 0.674, 14.145], [7.955, 10.066, 12.601], [1.979, 0.317, 15.112], [1.613, 4.518, 13.15], [4.228, 2.341, 11.645], [0.87, 7.398, 13.931]]}, "run_times": ["melt and quench of 2 cells with the learned potential PET-MAD, 64 runs (168 atoms): 3,967 to 7,503 s each on 4 vCPUs (AMD EPYC).", "r²SCAN relaxation, 128 runs (168 atoms): 435 to 2,648 s each on 16 vCPUs (AMD EPYC, Intel Xeon).", "HSE06 single point, 4 runs (168 atoms): 721 to 2,052 s each on 16 vCPUs (AMD EPYC, Intel Xeon)."]}